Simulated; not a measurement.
{"material": "amorphous In₆₆Zn₁₆Ga₁₁Sn₇ oxide", "nominal_atomic_percent": {"Ga": 4.48, "In": 26.88, "O": 59.27, "Sn": 2.85, "Zn": 6.52}, "how_its_cells_were_made": "The learned potential PET-MAD-S 1.6 cooled 6 melts of about 100 atoms (starting temperature 3000 to 3500 K) at 67 to 210 K/ps, with its pressure corrected to DFT's, to 45% of their starting temperature, and then to 300 K in a few ps. VASP, in r²SCAN+rVV10 without spin, then relaxed each glass's atoms and volume at 0 K. Springs kept the hot anions from pairing. So fast a quench leaves more disorder than a real glass has, and the composition may really crystallise or unmix.", "cell": "Number 4 of 6. One cell's values scatter about the glass's.", "atoms_in_the_cell": {"Ga": 5, "In": 27, "O": 60, "Sn": 3, "Zn": 6}, "structure": {"method": "A learned potential's quench, last relaxed in r²SCAN+rVV10 by our DFT code.", "cubic_cell_side_angstrom": 10.926, "positions_angstrom": {"Ga": [[9.11, 7.37, 2.11], [1.14, 10.17, 10.91], [0.71, 6.1, 2.59], [5.81, 6.48, 4.9], [6.64, 5.4, 1.97]], "In": [[10.53, 7.46, 10.28], [5.87, 8.4, 2.1], [2.5, 8.98, 2.47], [9.25, 1.47, 4.01], [9.38, 6.13, 4.74], [9.92, 1.84, 10.59], [6.77, 9.81, 7.85], [4.78, 10.12, 10.49], [3.91, 3.85, 6.2], [0.94, 3.62, 4.92], [7.07, 2.17, 1.1], [2.17, 0.61, 5.5], [4.16, 0.8, 2.6], [4.38, 3.19, 0.14], [3.46, 4.85, 2.59], [9.88, 0.52, 6.98], [10.13, 3.73, 7.54], [4.01, 1.24, 8.05], [0.32, 8.78, 5.36], [1.64, 5.91, 7.91], [8.51, 10.28, 1.12], [4.8, 6.88, 7.97], [7.09, 3.83, 6.56], [2.93, 7.06, 0.06], [6.29, 1.05, 5.51], [7.66, 4.76, 9.87], [4.26, 9.38, 5.27]], "O": [[10.54, 7.59, 3.49], [2.88, 4.38, 4.5], [5.17, 1.01, 0.83], [1.38, 4.38, 1.82], [7.42, 7.21, 5.43], [6.34, 9.89, 5.72], [6.68, 5.83, 8.09], [6.62, 9.47, 0.49], [3.9, 5.24, 0.56], [5.42, 2.43, 6.91], [7.83, 0.63, 7.34], [5.47, 6.5, 3.03], [5.63, 0.33, 8.92], [2.5, 2.25, 6.8], [10.67, 4.88, 3.73], [3.34, 2.69, 2.0], [9.72, 7.68, 6.19], [10.35, 6.15, 1.22], [10.26, 2.38, 2.42], [1.32, 8.52, 0.82], [6.26, 3.16, 10.17], [4.54, 9.56, 3.21], [5.93, 3.74, 1.99], [2.67, 10.51, 9.72], [4.09, 8.56, 0.87], [9.5, 10.43, 5.01], [9.03, 8.33, 0.49], [2.23, 0.16, 1.74], [0.71, 4.14, 8.89], [2.42, 6.8, 2.61], [2.11, 9.56, 4.47], [3.6, 5.2, 7.73], [1.53, 7.79, 6.84], [10.3, 2.31, 5.81], [10.61, 1.66, 8.59], [8.27, 5.74, 2.84], [5.63, 8.5, 9.04], [7.87, 8.65, 2.88], [0.37, 9.22, 9.35], [3.11, 7.71, 8.94], [8.76, 5.07, 6.4], [0.79, 10.45, 6.77], [3.33, 2.51, 9.46], [8.19, 3.31, 8.31], [5.66, 4.75, 5.39], [9.32, 6.06, 9.1], [0.54, 4.98, 6.39], [1.44, 1.8, 3.98], [4.3, 0.84, 4.69], [0.96, 2.43, 0.05], [6.95, 6.25, 0.34], [3.46, 10.32, 7.01], [8.77, 3.57, 0.42], [7.84, 0.78, 2.54], [8.25, 8.53, 8.53], [7.6, 2.47, 4.92], [10.54, 0.05, 0.67], [4.61, 7.46, 5.91], [1.27, 6.25, 10.05], [8.06, 0.91, 10.57]], "Sn": [[8.38, 6.84, 7.46], [2.0, 9.26, 8.15], [1.34, 2.11, 1.99]], "Zn": [[1.52, 2.37, 8.91], [8.03, 9.08, 4.81], [0.97, 4.48, 10.82], [7.12, 1.72, 8.98], [7.24, 7.97, 10.24], [9.66, 4.28, 2.01]]}}, "density": {"method": "The volume that VASP's r²SCAN+rVV10 gave after the learned potential's quench.", "known_error": "It was 4% from the measured density (root mean square) in 45 oxide glasses and dense films.", "g_per_cm3": 6.57}, "thermal_conductivity": {"method": "Calculated by the harmonic theory of Allen and Feldman, in r²SCAN+rVV10 without spin, by our plane-wave PAW DFT code. That relaxed the cell's atoms again at its volume, to 0.003 eV/Å, and found its force constants by perturbation theory, at 500 eV and Γ. They were interpolated to 4×4×4 wavevectors, with the long-ranged forces of the Born charges. A mode's diffusivity sums its couplings to the others by the heat flux, and we gave that sum's delta function a Gaussian's standard deviation of 0.98 meV, which is four spacings of the lower half of the modes. The modes have Bose–Einstein statistics, and the structure is frozen at every temperature. Anharmonicity, the long free paths of sound waves, any electrons' heat and a film's interfaces are left out.", "known_error": "It usually reads low, and it failed its check on films. For about 55 bulk oxide glasses at room temperature, it gave a median 0.8 of the measured value, and 0.65 to 1.1 for eight in ten. About a quarter of those were measured as diffusivities, which we multiplied by our own heat capacities. For 19 oxide and nitride films the median was 0.8 too, but that range was 0.5 to 1.6, and it predicted the changes between one laboratory's films no better than assuming none. In–Zn and In–Ga–Zn oxides read 0.45 to 0.75, and no oxide of Hf or Zr could be checked. Other temperatures are nearly unchecked, and the cold values can be much lower still, as Si₃N₄'s was at 100 K.", "cautions": ["Some of these results are doubtful; see the notes after them."], "at_300_k_w_per_m_k": 0.813, "along_x_y_and_z_at_300_k_w_per_m_k": [0.781, 0.829, 0.827], "by_temperature_w_per_m_k": {"100 K": 0.445, "150 K": 0.591, "200 K": 0.694, "250 K": 0.764, "300 K": 0.813, "400 K": 0.87, "500 K": 0.902, "600 K": 0.92}, "notes_on_the_results": {"cautions": ["In this cell, the Bragg reflections are near or over our limit for a glass, so there may be some crystalline order."]}}, "dielectric_response": {"method": "Perturbation theory in r²SCAN+rVV10 by our DFT code, on a shifted 2×2×2 mesh, with the ions' part from the harmonic modes at Γ. One soft mode can dominate that part in a cell.", "known_error": "These weren't themselves checked against measurements. In 356 oxide cells both constants were a median 2% above those of a method in VASP, whose static constant erred by about 25% against measured oxides. That one was 1.6 to 1.8 times too high for five of nine films with much La or Zr, and only 0.4 to 0.6 of the four highest measured constants, those of Nb₂O₅, SrTa₂O₆, LaLuO₃ and a bismuth borate.", "electronic_dielectric_constant": 4.38, "static_dielectric_constant": 15.2, "mean_born_charges_e": {"Ga": 2.92, "In": 3.25, "O": -2.13, "Sn": 3.97, "Zn": 2.21}}, "notes_on_the_results": {"remarks": ["1 of the 6 melts showed Bragg peaks at first, and ended amorphous only when cooled again, faster."]}, "run_times": ["r²SCAN+rVV10 relaxation, perturbation theory with a field and Allen–Feldman sums in our DFT code (101 atoms): 677 s on 16 vCPUs (AMD EPYC)."]}